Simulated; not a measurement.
{"series": "Ions by the loss of CH3 from fluoroethanes, in the gas", "what_changes": "the number and places of the fluorines", "about": "These values are gathered from the members' own records, and the series may have further members that aren't given here. A pair of members is compared in the methods that have both. The methods disagree on it if two put it in opposite orders, each by more than any stated margin, and it's otherwise too close to tell if one is within that margin. Signs are counted likewise. A percentage is null where the mean size is within the margin. Agreement between methods doesn't show that they're right.", "quantities": [{"quantity": "the threshold at 0 K of dissociative ionisation, in eV", "methods_and_checks": ["A threshold is the least energy that an electron has to bring for the parts at rest, with no barrier or resonance calculated, and a negative one means that the step gives out energy. Single points in PySCF, in a triple-zeta basis with diffuse functions (quadruple zeta for CCSD(T)), on ωB97X-D3(BJ) structures, with a shared spin–orbit shift and, unless the value is vertical, zero-point energy. A member may never have been made. Each ion has the lowest form that any start reached. Other isomers weren't searched for, and may lie lower. The check that follows covers only the members that are marked as within it. On 16 measured thresholds of dissociative ionisation (of halomethanes, three hydrides and three carbonyls), ωB97M-V is off by a mean of 0.25 eV (2.1%), which passes the limit of 3% that was set beforehand, as do its trends."], "members": [{"member": "e⁻ + C2H6 → CH3⁺ + CH3 + 2 e⁻", "note": "It's within the check.", "ωB97M-V": 13.57, "PBE0-D3(BJ)": 13.74, "r²SCAN-D4": 13.61, "B2GP-PLYP-D3(BJ)": 13.48, "CCSD(T)": 13.58}, {"member": "e⁻ + C2H5F → CH2F⁺ + CH3 + 2 e⁻", "note": "It's within the check.", "ωB97M-V": 12.89, "PBE0-D3(BJ)": 12.98, "r²SCAN-D4": 12.83, "B2GP-PLYP-D3(BJ)": 12.84, "CCSD(T)": 12.9}, {"member": "e⁻ + CH3CHF2 → CHF2⁺ + CH3 + 2 e⁻", "note": "It's within the check.", "ωB97M-V": 12.74, "PBE0-D3(BJ)": 12.76, "r²SCAN-D4": 12.59, "B2GP-PLYP-D3(BJ)": 12.71, "CCSD(T)": 12.78}, {"member": "e⁻ + CH3CF3 → CF3⁺ + CH3 + 2 e⁻", "note": "It's within the check.", "ωB97M-V": 13.34, "PBE0-D3(BJ)": 13.3, "r²SCAN-D4": 13.13, "B2GP-PLYP-D3(BJ)": 13.33, "CCSD(T)": 13.41}], "agreement": {"margin": 0.05, "all methods": {"on_each_member's_sign": {"agree": 4, "disagree": 0}, "on_each_pair's_order": {"agree": 6, "disagree": 0}}, "PBE0-D3(BJ) against ωB97M-V": {"on_each_member's_sign": {"agree": 4, "disagree": 0}, "on_each_pair's_order": {"agree": 6, "disagree": 0}, "mean_difference": 0.06, "mean_absolute_difference_as_percent_of_the_mean_size": 0.6, "mean_absolute_difference_in_changes_between_members_as_percent_of_their_mean_size": 23.8}, "r²SCAN-D4 against ωB97M-V": {"on_each_member's_sign": {"agree": 4, "disagree": 0}, "on_each_pair's_order": {"agree": 6, "disagree": 0}, "mean_difference": -0.095, "mean_absolute_difference_as_percent_of_the_mean_size": 0.9, "mean_absolute_difference_in_changes_between_members_as_percent_of_their_mean_size": 28.6}, "B2GP-PLYP-D3(BJ) against ωB97M-V": {"on_each_member's_sign": {"agree": 4, "disagree": 0}, "on_each_pair's_order": {"agree": 6, "disagree": 0}, "mean_difference": -0.045, "mean_absolute_difference_as_percent_of_the_mean_size": 0.3, "mean_absolute_difference_in_changes_between_members_as_percent_of_their_mean_size": 8.8}, "CCSD(T) against ωB97M-V": {"on_each_member's_sign": {"agree": 4, "disagree": 0}, "on_each_pair's_order": {"agree": 6, "disagree": 0}, "mean_difference": 0.0325, "mean_absolute_difference_as_percent_of_the_mean_size": 0.2, "mean_absolute_difference_in_changes_between_members_as_percent_of_their_mean_size": 7.1}}}, {"quantity": "the threshold at 0 K of dissociative attachment, with the electron on what remains, in eV", "methods_and_checks": ["A threshold is the least energy that an electron has to bring for the parts at rest, with no barrier or resonance calculated, and a negative one means that the step gives out energy. Single points in PySCF, in a triple-zeta basis with diffuse functions (quadruple zeta for CCSD(T)), on ωB97X-D3(BJ) structures, with a shared spin–orbit shift and, unless the value is vertical, zero-point energy. A member may never have been made. Each ion has the lowest form that any start reached. Other isomers weren't searched for, and may lie lower. Thresholds of attachment aren't checked against measurements."], "members": [{"member": "e⁻ + C2H6 → CH3⁻ + CH3", "ωB97M-V": 3.78, "PBE0-D3(BJ)": 3.82, "r²SCAN-D4": 3.58, "B2GP-PLYP-D3(BJ)": 3.75, "CCSD(T)": 3.72}, {"member": "e⁻ + C2H5F → CH2F⁻ + CH3", "ωB97M-V": 3.72, "PBE0-D3(BJ)": 3.81, "r²SCAN-D4": 3.58, "B2GP-PLYP-D3(BJ)": 3.73, "CCSD(T)": 3.72}, {"member": "e⁻ + CH3CHF2 → CHF2⁻ + CH3", "ωB97M-V": 3.39, "PBE0-D3(BJ)": 3.51, "r²SCAN-D4": 3.29, "B2GP-PLYP-D3(BJ)": 3.41, "CCSD(T)": 3.4}, {"member": "e⁻ + CH3CF3 → CF3⁻ + CH3", "ωB97M-V": 2.59, "PBE0-D3(BJ)": 2.72, "r²SCAN-D4": 2.5, "B2GP-PLYP-D3(BJ)": 2.6, "CCSD(T)": 2.61}], "agreement": {"margin": 0.05, "all methods": {"on_each_member's_sign": {"agree": 4, "disagree": 0}, "on_each_pair's_order": {"agree": 5, "disagree": 0, "too_close_to_tell": 1}}, "PBE0-D3(BJ) against ωB97M-V": {"on_each_member's_sign": {"agree": 4, "disagree": 0}, "on_each_pair's_order": {"agree": 5, "disagree": 0, "too_close_to_tell": 1}, "mean_difference": 0.095, "mean_absolute_difference_as_percent_of_the_mean_size": 2.8, "mean_absolute_difference_in_changes_between_members_as_percent_of_their_mean_size": 7.7}, "r²SCAN-D4 against ωB97M-V": {"on_each_member's_sign": {"agree": 4, "disagree": 0}, "on_each_pair's_order": {"agree": 5, "disagree": 0, "too_close_to_tell": 1}, "mean_difference": -0.132, "mean_absolute_difference_as_percent_of_the_mean_size": 3.9, "mean_absolute_difference_in_changes_between_members_as_percent_of_their_mean_size": 9.5}, "B2GP-PLYP-D3(BJ) against ωB97M-V": {"on_each_member's_sign": {"agree": 4, "disagree": 0}, "on_each_pair's_order": {"agree": 5, "disagree": 0, "too_close_to_tell": 1}, "mean_difference": 0.0025, "mean_absolute_difference_as_percent_of_the_mean_size": 0.5, "mean_absolute_difference_in_changes_between_members_as_percent_of_their_mean_size": 3.8}, "CCSD(T) against ωB97M-V": {"on_each_member's_sign": {"agree": 4, "disagree": 0}, "on_each_pair's_order": {"agree": 5, "disagree": 0, "too_close_to_tell": 1}, "mean_difference": -0.0075, "mean_absolute_difference_as_percent_of_the_mean_size": 0.7, "mean_absolute_difference_in_changes_between_members_as_percent_of_their_mean_size": 6.4}}}, {"quantity": "the threshold at 0 K of dissociative attachment, with the electron on what is lost, in eV", "methods_and_checks": ["A threshold is the least energy that an electron has to bring for the parts at rest, with no barrier or resonance calculated, and a negative one means that the step gives out energy. Single points in PySCF, in a triple-zeta basis with diffuse functions (quadruple zeta for CCSD(T)), on ωB97X-D3(BJ) structures, with a shared spin–orbit shift and, unless the value is vertical, zero-point energy. A member may never have been made. Each ion has the lowest form that any start reached. Other isomers weren't searched for, and may lie lower. Thresholds of attachment aren't checked against measurements."], "members": [{"member": "e⁻ + C2H5F → CH2F + CH3⁻", "ωB97M-V": 3.89, "PBE0-D3(BJ)": 3.9, "r²SCAN-D4": 3.71, "B2GP-PLYP-D3(BJ)": 3.87, "CCSD(T)": 3.85}, {"member": "e⁻ + CH3CHF2 → CHF2 + CH3⁻", "ωB97M-V": 4.09, "PBE0-D3(BJ)": 4.05, "r²SCAN-D4": 3.89, "B2GP-PLYP-D3(BJ)": 4.05, "CCSD(T)": 4.06}, {"member": "e⁻ + CH3CF3 → CF3 + CH3⁻", "ωB97M-V": 4.38, "PBE0-D3(BJ)": 4.29, "r²SCAN-D4": 4.14, "B2GP-PLYP-D3(BJ)": 4.31, "CCSD(T)": 4.32}], "agreement": {"margin": 0.05, "all methods": {"on_each_member's_sign": {"agree": 3, "disagree": 0}, "on_each_pair's_order": {"agree": 3, "disagree": 0}}, "PBE0-D3(BJ) against ωB97M-V": {"on_each_member's_sign": {"agree": 3, "disagree": 0}, "on_each_pair's_order": {"agree": 3, "disagree": 0}, "mean_difference": -0.04, "mean_absolute_difference_as_percent_of_the_mean_size": 1.1, "mean_absolute_difference_in_changes_between_members_as_percent_of_their_mean_size": 20.4}, "r²SCAN-D4 against ωB97M-V": {"on_each_member's_sign": {"agree": 3, "disagree": 0}, "on_each_pair's_order": {"agree": 3, "disagree": 0}, "mean_difference": -0.207, "mean_absolute_difference_as_percent_of_the_mean_size": 5.0, "mean_absolute_difference_in_changes_between_members_as_percent_of_their_mean_size": 12.2}, "B2GP-PLYP-D3(BJ) against ωB97M-V": {"on_each_member's_sign": {"agree": 3, "disagree": 0}, "on_each_pair's_order": {"agree": 3, "disagree": 0}, "mean_difference": -0.0433, "mean_absolute_difference_as_percent_of_the_mean_size": 1.1, "mean_absolute_difference_in_changes_between_members_as_percent_of_their_mean_size": 10.2}, "CCSD(T) against ωB97M-V": {"on_each_member's_sign": {"agree": 3, "disagree": 0}, "on_each_pair's_order": {"agree": 3, "disagree": 0}, "mean_difference": -0.0433, "mean_absolute_difference_as_percent_of_the_mean_size": 1.1, "mean_absolute_difference_in_changes_between_members_as_percent_of_their_mean_size": 6.1}}}]}